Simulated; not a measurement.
{"material": "amorphous SiO₂/largely crystalline HfO₂ with an oxide layer of 50% Mo and 50% Yb", "family": "dipole layers between amorphous silica and largely crystalline hafnia", "design": {"dopant": "Yb", "codopant": "Mo", "share": 50}, "added_cations_1e14_per_cm2": {"Mo": 3.63, "Yb": 3.63}, "method": "Learned potentials made this structure. NEP89 quenched the two films, and PET-MAD relaxed them, and then, with every mass set to 25 u, melted the middle of the stack at 5000 K, held it at 3200 K for 4.5 ps, cooled it to 1400 K in 9 ps and then to 100 K, and relaxed it. r²SCAN in VASP at 420 eV (PAW, Γ point, dipole correction) then relaxed it for up to 12 steps, towards 0.12 eV/Å. Atoms tagged 0 stayed where the potentials put them, and those tagged 2 moved as one body. A threshold shift is the vacuum step of a blank, which is the same stack with a layer of HfO₂, less this stack's. The learned potential is poor for open 4f shells, so it melted Lu in place of Yb, and only the DFT relaxation tells the two apart. There Yb is trivalent, with its 4f electrons held in the core, so their levels are left out of the gap. Our DFT code has no PAW file of Eu, Gd or Yb with 4f in the core, so VASP calculated these cells. The undoped ones are our DFT code's.", "check_against_measurements": "This method missed its check: for six elements, differences between mean shifts were 0.32 V off, where 0.25 was allowed and predicting no change gives 0.44. That supports a large change's direction, and not its size. The other quantities are unchecked. No measured shift was compared for Mo. No measured shift was compared for Yb.", "limits": "There is no silicon channel, gate metal or fixed charge, and the layer was put at the interface by hand. The potentials have no explicit long-range electrostatics. PET-MAD's energies favour large dipoles more than r²SCAN's do, so it probably exaggerates differences between layers. The slab's free faces can set its gap. The melt's height is fixed by an assumed volume for each oxide, which the added thickness mostly repeats.", "note": "This is one small glass. Its step scatters from glass to glass by 0.6 to 1.2 V, depending on the layer, so only the mean of many is a prediction. A state's shares are of its weight inside VASP's PAW spheres, and another division would give other shares.", "zero_of_the_shifts": "The blank only adds HfO₂ to HfO₂, which should shift nothing, yet its vacuum step lies 0.26 ± 0.05 V from that of the stack with no layer, for an unknown cause. So the zero of these shifts is unsure by about that much, and those from the blank were mostly more negative than the measured ones. This layer's mean shift is negative from the blank and positive from the stack with no layer, so the calculation doesn't show which way it moves a threshold.", "threshold_shift_of_all_cells_V": {"mean": -0.118, "standard_error": 0.078, "cells": 128, "mean_from_the_stack_with_no_layer": 0.147}, "r2SCAN": {"vacuum_step_hafnia_less_silica_eV": -0.546, "slab_gap_eV": 2.125, "highest_filled_state_shares": {"O": 0.92, "Si": 0.0, "Hf": 0.01, "Mo": 0.0, "Yb": 0.06}, "lowest_empty_state_shares": {"O": 0.24, "Si": 0.01, "Hf": 0.0, "Mo": 0.74, "Yb": 0.0}, "threshold_shift_V": -0.721, "largest_force_left_eV_per_angstrom": 0.195, "dopants": {"Mo": {"effective_coordination_number": 4.08, "oxygen_bond_angstrom": 1.788, "share_of_its_oxygens_on_Si": 0.38, "share_of_its_oxygens_on_Hf": 0.12}, "Yb": {"effective_coordination_number": 5.45, "oxygen_bond_angstrom": 2.214, "share_of_its_oxygens_on_Si": 0.47, "share_of_its_oxygens_on_Hf": 0.26}}, "Si_O_Si_bridges": 39, "oxygens_on_one_Si": 18, "O_O_bonds": 0}, "structure_from_the_learned_potentials": {"cell_angstrom": [10.5, 10.5, 30.0], "elements": "O O Si O O O O O O Si Si O Si Si Si O O O Si O O O Si O O O Si Si O O Si O O O Si O Si O O Si O O O O O Si O Si O Si Si O O Si Si Si O O O O O Si O O O O Si Si O O O O Hf O O Hf Hf O O Hf O O O Hf O O O O O O O O O Hf O O O Hf Hf O O Hf O Hf O O Hf O Hf O Hf O O O Hf O Hf Hf O O O O O Hf Hf O Hf Hf Hf Hf O O O O O O Hf O O O O Hf O O O O O O O Mo Yb O Mo Mo O O O O O Yb O Mo O O Yb Yb O O O O", "tags": "01111011100000101111101111100001011011100010001001100011011011101101010121122121111122211211222211222111122221212111122222112112111111221122222211111111111111111111111111", "positions_angstrom": [[4.499, 5.243, 8.109], [2.511, 3.285, 9.392], [5.032, 1.528, 17.922], [6.183, 0.601, 13.593], [4.441, 7.748, 10.875], [5.368, 9.921, 7.939], [5.447, 8.392, 13.665], [8.978, 0.193, 10.351], [8.662, 4.45, 13.215], [0.792, 3.009, 8.76], [7.914, 2.068, 6.485], [8.447, 5.785, 8.618], [2.76, 0.124, 5.745], [0.438, 2.083, 5.975], [8.04, 6.512, 9.992], [2.792, 8.955, 5.331], [5.811, 6.067, 12.5], [8.334, 8.108, 9.931], [9.846, 5.423, 12.458], [8.988, 5.912, 11.174], [9.874, 8.868, 11.947], [0.823, 3.657, 5.59], [3.567, 9.082, 11.116], [5.866, 1.052, 9.979], [7.195, 9.343, 11.904], [9.164, 1.957, 12.275], [3.867, 4.253, 9.312], [3.788, 9.513, 8.132], [1.086, 4.467, 8.041], [6.609, 2.054, 5.48], [2.963, 7.455, 6.162], [6.447, 6.218, 10.078], [4.731, 3.863, 5.855], [5.169, 3.409, 9.726], [5.003, 6.806, 13.77], [4.02, 1.155, 5.326], [5.157, 6.329, 11.038], [10.02, 6.587, 13.606], [4.502, 10.064, 11.99], [8.201, 5.135, 7.161], [9.337, 1.757, 5.732], [6.716, 5.608, 6.592], [0.761, 0.555, 11.655], [8.079, 3.522, 7.189], [2.84, 0.066, 7.364], [6.01, 0.874, 8.354], [5.467, 6.301, 15.222], [5.057, 2.26, 6.012], [9.622, 5.495, 6.391], [9.953, 1.31, 11.043], [5.41, 2.354, 10.913], [3.342, 8.028, 7.639], [1.396, 0.926, 5.284], [5.08, 5.308, 6.58], [0.795, 9.568, 12.377], [2.103, 4.022, 15.798], [7.493, 1.018, 7.676], [2.115, 8.819, 11.788], [3.876, 5.286, 10.657], [1.676, 6.366, 6.179], [0.758, 4.754, 12.202], [5.891, 9.719, 12.831], [10.384, 2.505, 9.972], [4.261, 6.503, 5.782], [3.338, 9.719, 9.661], [3.506, 6.319, 13.37], [0.707, 5.04, 6.528], [8.564, 9.265, 11.052], [0.707, 1.94, 7.557], [6.437, 2.146, 18.549], [5.08, 1.998, 7.625], [4.31, 2.547, 12.088], [9.068, 4.693, 23.177], [5.517, 10.186, 21.062], [5.564, 5.145, 17.524], [3.816, 2.106, 24.282], [7.316, 2.107, 24.284], [3.139, 8.211, 15.442], [5.565, 6.055, 24.657], [1.836, 8.931, 19.265], [2.164, 10.215, 20.852], [5.607, 7.455, 20.535], [9.048, 7.492, 20.962], [9.058, 8.92, 19.536], [0.312, 8.83, 22.901], [9.069, 3.251, 24.706], [3.816, 8.829, 22.898], [0.384, 4.982, 19.059], [0.141, 10.225, 19.148], [3.82, 6.107, 22.698], [7.472, 4.781, 19.172], [6.346, 3.237, 14.159], [7.31, 8.828, 22.899], [9.06, 9.942, 23.184], [7.314, 6.109, 22.698], [9.061, 0.807, 24.656], [2.01, 7.528, 20.849], [0.347, 6.321, 20.607], [5.564, 9.945, 23.187], [7.32, 3.579, 22.89], [2.065, 3.248, 24.7], [0.299, 1.117, 20.554], [5.563, 2.305, 20.899], [5.522, 4.017, 19.172], [9.152, 4.956, 21.04], [0.316, 6.11, 22.697], [5.568, 4.695, 23.175], [5.564, 0.81, 24.663], [0.313, 7.352, 24.287], [9.03, 10.236, 21.104], [3.814, 7.353, 24.287], [8.61, 2.027, 14.734], [9.06, 8.497, 24.711], [5.542, 5.023, 20.968], [9.261, 3.758, 19.289], [0.512, 3.657, 15.232], [7.373, 6.298, 20.577], [0.314, 2.106, 24.28], [2.064, 6.053, 24.653], [3.818, 3.577, 22.888], [2.064, 0.806, 24.654], [0.312, 0.858, 22.697], [2.118, 9.763, 17.35], [7.145, 1.051, 20.55], [7.31, 7.353, 24.288], [0.355, 2.474, 19.088], [2.055, 3.655, 19.189], [2.064, 9.94, 23.182], [5.688, 8.828, 19.032], [3.728, 6.456, 20.589], [2.112, 3.244, 17.197], [8.84, 2.202, 20.511], [2.956, 0.363, 14.875], [2.19, 2.225, 20.693], [3.822, 0.858, 22.699], [2.064, 8.496, 24.709], [3.939, 1.146, 20.636], [7.365, 10.083, 19.106], [7.311, 0.859, 22.7], [0.316, 3.578, 22.886], [5.561, 8.5, 24.716], [2.068, 4.692, 23.175], [9.064, 6.055, 24.655], [5.567, 3.253, 24.701], [2.302, 5.574, 16.05], [2.045, 4.974, 21.046], [6.858, 2.83, 11.599], [4.587, 0.159, 18.744], [3.004, 3.472, 14.531], [9.874, 2.422, 15.941], [6.992, 6.544, 16.802], [0.147, 0.955, 16.295], [2.057, 9.532, 15.563], [7.744, 2.905, 13.189], [4.936, 1.592, 16.375], [0.436, 8.135, 16.116], [3.61, 5.142, 19.055], [3.606, 7.887, 18.919], [0.847, 9.535, 13.99], [4.54, 1.803, 14.333], [9.17, 5.868, 16.368], [9.692, 7.186, 15.336], [8.2, 8.065, 15.394], [5.593, 8.062, 17.253], [3.943, 6.536, 16.949], [2.825, 4.526, 12.624], [0.227, 7.728, 19.042], [7.6, 7.519, 18.843], [3.989, 2.531, 18.829], [8.98, 3.123, 17.301]]}, "structure_after_r2SCAN": {"cell_angstrom": [10.5, 10.5, 30.0], "elements": "O O Si O O O O O O Si Si O Si Si Si O O O Si O O O Si O O O Si Si O O Si O O O Si O Si O O Si O O O O O Si O Si O Si Si O O Si Si Si O O O O O Si O O O O Si Si O O O O Hf O O Hf Hf O O Hf O O O Hf O O O O O O O O O Hf O O O Hf Hf O O Hf O Hf O O Hf O Hf O Hf O O O Hf O Hf Hf O O O O O Hf Hf O Hf Hf Hf Hf O O O O O O Hf O O O O Hf O O O O O O O Mo Yb O Mo Mo O O O O O Yb O Mo O O Yb Yb O O O O", "tags": "01111011100000101111101111100001011011100010001001100011011011101101010121122121111122211211222211222111122221212111122222112112111111221122222211111111111111111111111111", "positions_angstrom": [[4.499, 5.243, 8.109], [2.514, 3.287, 9.382], [5.01, 1.493, 17.836], [6.223, 0.617, 13.563], [4.466, 7.749, 10.836], [5.368, 9.921, 7.939], [5.476, 8.383, 13.632], [9.007, 0.161, 10.315], [8.658, 4.353, 13.21], [0.792, 3.009, 8.76], [7.914, 2.068, 6.485], [8.447, 5.785, 8.618], [2.76, 0.124, 5.745], [0.438, 2.083, 5.975], [8.033, 6.483, 9.997], [2.792, 8.955, 5.331], [5.815, 6.062, 12.482], [8.333, 8.075, 9.934], [9.802, 5.351, 12.465], [8.952, 5.853, 11.179], [9.93, 8.829, 11.886], [0.823, 3.657, 5.59], [3.605, 9.085, 11.108], [5.854, 1.048, 9.971], [7.259, 9.34, 11.92], [9.149, 1.912, 12.252], [3.874, 4.25, 9.307], [3.788, 9.513, 8.132], [1.086, 4.467, 8.041], [6.609, 2.054, 5.48], [2.963, 7.455, 6.162], [6.439, 6.193, 10.059], [4.731, 3.863, 5.855], [5.188, 3.42, 9.712], [4.99, 6.806, 13.737], [4.02, 1.155, 5.326], [5.158, 6.321, 11.023], [9.951, 6.543, 13.588], [4.56, 10.061, 11.97], [8.201, 5.135, 7.161], [9.337, 1.757, 5.732], [6.716, 5.608, 6.592], [0.776, 0.544, 11.642], [8.079, 3.522, 7.189], [2.84, 0.066, 7.364], [6.01, 0.874, 8.354], [5.427, 6.282, 15.186], [5.057, 2.26, 6.012], [9.622, 5.495, 6.391], [9.959, 1.285, 11.027], [5.415, 2.357, 10.895], [3.342, 8.028, 7.639], [1.396, 0.926, 5.284], [5.08, 5.308, 6.58], [0.821, 9.552, 12.352], [2.064, 3.994, 15.735], [7.493, 1.018, 7.676], [2.164, 8.826, 11.796], [3.873, 5.284, 10.644], [1.676, 6.366, 6.179], [0.732, 4.714, 12.203], [5.943, 9.716, 12.819], [10.397, 2.49, 9.973], [4.261, 6.503, 5.782], [3.345, 9.728, 9.66], [3.502, 6.318, 13.294], [0.707, 5.04, 6.528], [8.602, 9.239, 11.03], [0.707, 1.94, 7.557], [6.42, 2.109, 18.449], [5.08, 1.998, 7.625], [4.288, 2.55, 12.047], [9.047, 4.637, 23.058], [5.496, 10.126, 20.953], [5.57, 5.154, 17.472], [3.796, 2.05, 24.164], [7.296, 2.051, 24.166], [3.14, 8.15, 15.388], [5.544, 6.0, 24.539], [1.805, 8.872, 19.195], [2.14, 10.162, 20.755], [5.596, 7.388, 20.436], [9.021, 7.43, 20.859], [9.037, 8.86, 19.451], [0.292, 8.774, 22.782], [9.048, 3.195, 24.588], [3.795, 8.773, 22.779], [0.364, 4.928, 18.973], [0.122, 10.164, 19.062], [3.799, 6.051, 22.58], [7.459, 4.704, 19.11], [6.306, 3.234, 14.132], [7.29, 8.772, 22.781], [9.04, 9.886, 23.065], [7.293, 6.053, 22.58], [9.041, 0.751, 24.538], [1.983, 7.466, 20.752], [0.322, 6.267, 20.505], [5.543, 9.89, 23.068], [7.3, 3.523, 22.772], [2.044, 3.193, 24.582], [0.288, 1.055, 20.456], [5.552, 2.235, 20.799], [5.515, 3.984, 19.07], [9.144, 4.902, 20.944], [0.296, 6.054, 22.579], [5.548, 4.639, 23.057], [5.544, 0.754, 24.545], [0.292, 7.296, 24.168], [9.016, 10.175, 21.001], [3.794, 7.297, 24.168], [8.572, 1.942, 14.725], [9.039, 8.441, 24.593], [5.508, 4.964, 20.862], [9.252, 3.701, 19.223], [0.481, 3.633, 15.164], [7.352, 6.241, 20.477], [0.294, 2.05, 24.162], [2.043, 5.998, 24.535], [3.798, 3.522, 22.77], [2.044, 0.751, 24.535], [0.291, 0.802, 22.579], [2.146, 9.729, 17.298], [7.136, 0.999, 20.456], [7.29, 7.297, 24.169], [0.351, 2.437, 19.037], [2.043, 3.612, 19.12], [2.043, 9.885, 23.063], [5.666, 8.794, 18.968], [3.709, 6.408, 20.492], [2.074, 3.2, 17.125], [8.822, 2.132, 20.409], [2.98, 0.301, 14.799], [2.194, 2.167, 20.592], [3.801, 0.802, 22.581], [2.043, 8.44, 24.591], [3.929, 1.102, 20.539], [7.348, 10.027, 19.028], [7.291, 0.803, 22.582], [0.296, 3.523, 22.768], [5.541, 8.444, 24.597], [2.047, 4.637, 23.057], [9.044, 6.0, 24.537], [5.546, 3.197, 24.583], [2.276, 5.546, 15.991], [2.034, 4.918, 20.936], [6.852, 2.802, 11.587], [4.577, 0.122, 18.653], [2.978, 3.444, 14.476], [9.876, 2.369, 15.886], [6.989, 6.54, 16.735], [0.19, 0.913, 16.205], [2.071, 9.487, 15.518], [7.71, 2.809, 13.2], [4.894, 1.58, 16.289], [0.46, 8.121, 16.094], [3.584, 5.111, 18.945], [3.594, 7.857, 18.868], [0.831, 9.502, 13.965], [4.51, 1.788, 14.267], [9.164, 5.877, 16.335], [9.694, 7.196, 15.308], [8.213, 8.1, 15.384], [5.562, 8.027, 17.197], [3.92, 6.5, 16.918], [2.81, 4.508, 12.578], [0.208, 7.675, 18.963], [7.578, 7.468, 18.758], [3.98, 2.504, 18.741], [8.99, 3.064, 17.254]]}, "run_times": ["melt and quench of 2 cells with the learned potential PET-MAD, 64 runs (170 atoms): 2,215 to 4,688 s each on 4 vCPUs (AMD EPYC, Intel Xeon).", "r²SCAN relaxation in VASP, 128 runs (170 atoms): 1,305 to 7,396 s each on 16 vCPUs (AMD EPYC, Intel Xeon).", "HSE06 single point in VASP, 4 runs (170 atoms): 1,923 to 3,424 s each on 16 vCPUs (AMD EPYC, Intel Xeon)."]}